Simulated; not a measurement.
{"formula": "MnB4", "space_group": "Pnnm", "property": "pair of antisites", "of": {"defect": "B and Mn on each other's sites", "ends_as": "another defect, in which an exchanged atom lies far from the site that it was given", "charge": 0}, "method": {"name": "r²SCAN supercell, relaxed in a fixed cell", "program": "dft", "known_error": "It wasn't checked against measurement; in seven tests a larger cell changed it by up to 0.34 eV, and may change it by more where the two atoms aren't neighbours or leave their sites."}, "notes": ["Two nearby atoms of unlike elements, from among B and Mn, were exchanged in an antiferromagnetic supercell of 80 atoms that repeats every 9.2 Å, and all atoms were relaxed in the fixed cell.", "An element's sites are numbered in the order in which the structure lists them.", "The remaining notes are on the crystal's structure and ground state.", "r²SCAN can give a metal moments that are too large, or that the real one lacks, and can choose the wrong order."], "caution": "Some of these results are doubtful; see the notes after them.", "values": {"energy_to_exchange_two_nearby_atoms_eV": 5.06}, "structure": {"cell": {"a": 4.594, "b": 5.336, "c": 2.938}, "sites": [["Mn", "2a", 0, 0, 0], ["B", "4g", 0.1665, 0.3691, 0], ["B", "4g", 0.2345, 0.6835, 0]], "relaxed_in": "r²SCAN", "starting_structure": "a calculated one from the Materials Project"}, "ground_state": {"method": "r²SCAN", "program": "dft", "energy_above_hull_meV_per_atom": 0, "magnetic_order": "antiferromagnetic"}, "notes_on_the_results": {"notes": ["The cheapest pair is B2–Mn (2.15 Å), whose exchange takes 5.06 eV.", "The exchanged Mn ends 1.0 Å from the site that it was given, so the energy is that of what the swap turns into, and not of a plain pair of antisites. The distances that shorten by 0.4 Å or more, to under 3.6 Å, are 1 B–Mn from 2.94 to 2.12 Å, 1 B–Mn from 3.05 to 2.15 Å, 1 B–Mn from 2.82 to 2.23 Å, 1 B–Mn from 3.40 to 2.37 Å, 1 B–Mn from 3.48 to 2.95 Å, 1 B–Mn from 3.85 to 3.08 Å and 10 more, which may include new bonds. Besides, 1 B and 1 Mn move by 0.8 to 1.0 Å.", "The exchanged atoms' moments: Mn +1.9 μB, against +0.7 on its own site. Each is counted in a sphere whose size follows the atom's shortest bond, so part of a change can come from that. It has a net moment of 1.10 μB.", "A learned potential (PET-OMat) gave DFT its first guesses, and found no other low minimum by pushing the atoms around this pair, leaving aside any in which it goes back. Also relaxed: B2–Mn (2.00 Å), 0.66 eV higher; B1–Mn (2.11 Å) from a pushed guess, 1.11 eV higher; B1–Mn (2.11 Å) from its first guess, 1.15 eV higher. A further pair was relaxed only with that potential, which puts B1–Mn (2.23 Å) higher, though it can misrank them."]}, "run_times": {"this_property": ["The learned potential PET-OMat, relaxations of a supercell with an antisite pair (80 atoms, 4 defect positions): 73 s on 16 vCPUs (AMD EPYC).", "r²SCAN relaxation in a fixed cell, 3 runs (80 atoms, 3×3×3 k-mesh, spin-polarised): from 6.6 min (5 steps) to 24 min (9 steps) on 16 vCPUs, summing to 43 min.", "r²SCAN relaxation in a fixed cell, 2 runs (80 atoms, 3×3×3 k-mesh, spin-polarised): 14 min (7 steps) and 27 min (19 steps) on 32 vCPUs (AMD EPYC).", "r²SCAN single point, 6 runs (spin-polarised): from 32 s (10 atoms, 2,048 k-points) to 20 min (80 atoms, 3×3×3 k-mesh) on 16 vCPUs, summing to 40 min.", "r²SCAN single point (10 atoms, 216 k-points, spin-polarised): 11 s on 4 vCPUs (AMD EPYC).", "r²SCAN single point (80 atoms, 256 k-points, spin-polarised): 38 min on 32 vCPUs (Intel Xeon).", "r²SCAN relaxation in a fixed cell, with its SCF unconverged, 2 runs (80 atoms, 3×3×3 k-mesh, spin-polarised): 17 min (5 steps) and 20 min on 16 vCPUs.", "Together these used 75 vCPU-hours.", "Its runs, timed or not, include those on the perfect crystal."]}}